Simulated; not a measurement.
{"title": "The residual resistivity of PtAl2 (fluorite) with Pt on sites of Al, 5.8 for each 100 of all its sites, which is 9% of its Al sites", "composition, at.%": {"Al": 60.9, "Pt": 39.1}, "the perfect crystal": "PtAl2 (fluorite), Fm-3m (225)", "series": ["The residual resistivity of PtAl2 (fluorite) with Pt on sites of Al", "The residual resistivity of PtAl2 (fluorite) with defects, about 6 for each 100 of all the crystal's sites", "The residual resistivity of aluminides with the other element on sites of Al, about 6 for each 100 of all the crystal's sites"], "method": "The Kubo–Greenwood formula, summed by our own script on the levels and velocities of plane-wave PAW DFT in VASP 6.6.1, in r²SCAN, PBEsol and LDA, all on structures that PBEsol relaxed at 400 eV on 2×2×2 k-points. Each method has one self-consistent run on each cell, on 8 other inequivalent k-points, at 400 eV, with a Gaussian smearing of 0.1 eV and the PBE PAW datasets Al and Pt. The runs have no spin, and no moments were tried. A periodic cell conducts perfectly by itself, so each one's conductivity, as a mean over directions, was summed with an added scattering rate η of 0.1 to 0.5 eV (a Lorentzian's half width), and fitted to 1/(ρ + aη) + cη. The result is the cells' mean ρ, and the extrapolation is our own. The atoms are at rest, so it leaves out phonons, as well as grain boundaries, surfaces, spin–orbit coupling and localisation beyond the cell.", "structures found by": "Three supercells of different shapes each had 138 Al and 69 Pt sites. In each, 12 random Al atoms were replaced by Pt. Each cell was shaken and relaxed on the learned potential PET-MAD, and PBEsol then relaxed its atoms and its cell. The disorder is frozen in, and wasn't annealed. We didn't calculate whether the crystal would hold so much, or would hold it in this form, so a real film may instead have other defects, clusters or a second phase.", "our tests": "We compared about 680 of our results with about 3 defects for each 100 sites, in PBEsol, with the dilute limit by another method and program, which they needn't match exactly. In hosts with ample carriers, about 530 defects with no spin gave a median of 0.99 times that limit, with four fifths between 0.78 and 1.22 times, and all between 0.3 and 2.5. Another 70 weak scatterers, whose limit is under 5 µΩ·cm, gave 0.8 to 2.3 times, and 34 that were run with spin 0.2 to 1.9. In semimetals and other hosts with few carriers, 46 gave 0.1 to 3.3 times. That leaves out the cases that we call unresolved and ten whose guests lay in another place, and no larger amount was compared. The functionals share these errors, so their spread is no bound on them.", "lab check": "This method narrowly passed its lab check on crystals. r²SCAN (or PBEsol, for three with moments) was off by a factor of 1.32 on average, where our limit for passing is 1.35, against the measured residual resistivities of 21 crystals with 2 to 26% of vacancies or solutes. It gave 0.6 to 1.3 times the measured value, but 3.5 times for one nitride whose perfect crystal is unstable. It put in the right order all ten pairs that differ only in amount, and whose measured values differ by over 20%. None had interstitials or exchanged atoms, and none was of NiAl, TiN, Ru, Mo, Rh or Ir.", "doubts": ["Spin–orbit coupling, which these values lack, raised the resistivity of a lone defect of their sort by 16% in our other runs."], "results": {"r²SCAN": {"the residual resistivity, in µΩ·cm": 31.8, "the same from each cell alone, µΩ·cm": [30.4, 32.7, 32.2], "the same from η of 0.2 to 0.6 eV, µΩ·cm": 32.6, "the same for the perfect crystal, which should give zero, µΩ·cm": 0.1, "states at the Fermi level, per eV and atom": 0.39, "the perfect crystal's states there": 0.39}, "PBEsol": {"the residual resistivity, in µΩ·cm": 30.3, "the same from each cell alone, µΩ·cm": [29.1, 31.2, 30.6], "the same from η of 0.2 to 0.6 eV, µΩ·cm": 31.2, "the same for the perfect crystal, which should give zero, µΩ·cm": 0.2, "states at the Fermi level, per eV and atom": 0.42, "the perfect crystal's states there": 0.41}, "LDA": {"the residual resistivity, in µΩ·cm": 30.2, "the same from each cell alone, µΩ·cm": [28.9, 31.1, 30.5], "the same from η of 0.2 to 0.6 eV, µΩ·cm": 31.1, "the same for the perfect crystal, which should give zero, µΩ·cm": 0.2, "states at the Fermi level, per eV and atom": 0.42, "the perfect crystal's states there": 0.41}}, "the methods' range, as % of their mean": 5, "the resistivity over the number of defects for each 100 of all the sites, µΩ·cm": {"r²SCAN": 5.5, "PBEsol": 5.2, "LDA": 5.2}, "each element's rough share of the states at the Fermi level within the atoms' spheres, in r²SCAN, %": {"Al": 22, "Pt": 78}, "the relaxed cells, in PBEsol": {"density, g/cm³": 9.01, "the perfect crystal's density, g/cm³": 8.07, "swelling over the perfect crystal with as many sites, % by volume (unsure by 0.5 points or more)": 0.1, "the largest principal strain of any cell against the perfect crystal, at equal volumes, % (unsure by up to 2 points)": 0.7, "rms move of the atoms from their sites, Å": 0.11, "shortest and typical distance from an atom of the first element to the nearest of the second, Å": {"Pt–Pt": [2.57, 2.69], "Pt–Al": [2.44, 2.53], "Al–Al": [2.84, 2.91]}}, "the first cell": {"vectors, Å": [[5.89, -8.784, 8.799], [-11.846, -8.844, -2.948], [8.894, -8.844, -11.832]], "atoms, Å": [["Al", 1.46, -16.19, -10.37], ["Al", 4.42, -13.21, -7.43], ["Al", 4.4, -13.23, -10.49], ["Al", 7.36, -10.23, -7.36], ["Al", 7.39, -10.26, -10.29], ["Al", -1.47, -16.11, -10.36], ["Al", 1.44, -19.15, -7.44], ["Al", 4.42, -16.16, -4.43], ["Al", 4.41, -16.13, -7.5], ["Al", 7.37, -13.19, -4.49], ["Al", 7.3, -13.17, -7.41], ["Al", -1.5, -19.12, -7.44], ["Al", -1.5, -19.07, -10.3], ["Al", 1.49, -16.19, -7.4], ["Al", 4.44, -19.08, -4.53], ["Al", 7.43, -16.13, -1.62], ["Al", 7.39, -16.1, -4.5], ["Al", 10.32, -13.21, -1.6], ["Al", 10.32, -13.19, -4.5], ["Al", 1.49, -19.09, -4.5], ["Al", 7.5, -19.05, -1.67], ["Al", 4.38, -7.37, -7.36], ["Al", 10.36, -16.11, -1.55], ["Al", 1.41, -22.07, -4.45], ["Al", 4.45, -19.28, -1.51], ["Al", 1.39, -10.34, -7.45], ["Al", -1.49, -16.18, -7.41], ["Al", 1.5, -13.28, -4.44], ["Al", 1.53, -13.26, -7.42], ["Al", 4.39, -10.26, -4.44], ["Al", 4.37, -10.28, -7.43], ["Al", -4.49, -16.19, -7.37], ["Al", -4.5, -16.05, -10.33], ["Al", -1.48, -13.17, -7.49], ["Al", 1.49, -16.19, -4.45], ["Al", 4.39, -13.24, -1.48], ["Al", 4.4, -13.2, -4.47], ["Al", 7.35, -10.3, -1.51], ["Al", 7.36, -10.24, -4.48], ["Al", -1.48, -16.18, -4.48], ["Al", 1.43, -19.17, -1.6], ["Al", 4.41, -16.32, 1.34], ["Al", 4.38, -16.12, -1.53], ["Al", 7.35, -13.27, 1.47], ["Al", 7.36, -13.19, -1.52], ["Al", -1.51, -19.09, -1.53], ["Al", -1.53, -19.09, -4.52], ["Al", 1.49, -16.19, -1.52], ["Al", 7.37, -16.19, 1.3], ["Al", -7.55, -13.18, -7.32], ["Al", 10.46, -13.23, 1.32], ["Al", -4.53, -10.37, -7.4], ["Al", -4.52, -13.3, -7.43], ["Al", -1.45, -10.36, -4.51], ["Al", 1.47, -7.3, -4.42], ["Al", -1.48, -13.28, -4.45], ["Al", 1.49, -10.27, -1.45], ["Al", 1.47, -10.33, -4.45], ["Al", 4.41, -7.38, -1.42], ["Al", 4.36, -7.38, -4.4], ["Al", -4.42, -13.26, -4.45], ["Al", -1.51, -16.19, -1.56], ["Al", 1.37, -13.1, 1.6], ["Al", 1.47, -13.24, -1.52], ["Al", 4.35, -10.36, 1.55], ["Al", 4.4, -10.27, -1.46], ["Al", -4.43, -16.23, -1.46], ["Al", -4.46, -16.17, -4.49], ["Al", -1.5, -13.25, -1.47], ["Al", 1.46, -16.21, 1.46], ["Al", 4.68, -13.28, 4.43], ["Al", 4.4, -13.27, 1.45], ["Al", 7.56, -10.43, 4.4], ["Al", 7.36, -10.29, 1.38], ["Al", -1.55, -16.34, 1.37], ["Al", -7.4, -10.34, -4.46], ["Al", -4.46, -10.24, -4.42], ["Al", -1.44, -7.37, -1.51], ["Al", -1.59, -7.45, -4.47], ["Al", 1.52, -4.46, -1.34], ["Al", -4.44, -13.25, -1.5], ["Al", -1.51, -10.38, 1.39], ["Al", -1.51, -10.27, -1.56], ["Al", 1.49, -7.32, 1.59], ["Al", 1.47, -7.42, -1.46], ["Al", -7.4, -13.27, -1.46], ["Al", -7.37, -13.3, -4.39], ["Al", -4.44, -10.34, -1.5], ["Al", 1.51, -10.15, 4.2], ["Al", 4.43, -7.4, 4.44], ["Al", 4.53, -7.41, 1.49], ["Al", -4.37, -13.24, 1.45], ["Al", -1.46, -16.15, 4.41], ["Al", 4.49, -10.3, 7.4], ["Al", 4.54, -10.35, 4.48], ["Al", -4.42, -16.12, 4.45], ["Al", -4.49, -16.2, 1.47], ["Al", -1.39, -13.16, 4.22], ["Al", -10.33, -10.29, -4.32], ["Al", -7.44, -7.36, -1.46], ["Al", -7.39, -10.28, -1.46], ["Al", 4.41, -16.19, -10.4], ["Al", -4.45, -7.22, -1.58], ["Al", -1.32, -4.4, 1.52], ["Al", -1.5, -4.44, -1.42], ["Al", -10.34, -10.41, -1.42], ["Al", -4.49, -10.24, 1.44], ["Al", 7.44, -16.1, -7.49], ["Al", -1.62, -7.32, 1.39], ["Al", 10.38, -13.34, -7.54], ["Al", 1.47, -19.16, -10.38], ["Al", 4.41, -22.04, -7.4], ["Al", 7.45, -18.98, -4.6], ["Al", -1.62, -10.15, 4.36], ["Al", 10.4, -16.15, -4.69], ["Al", 1.47, -22.08, -7.43], ["Al", -7.37, -13.23, 1.48], ["Al", 4.38, -19.08, -7.38], ["Al", 7.59, -21.94, -4.6], ["Al", 4.48, -10.27, -10.34], ["Al", 10.4, -19.23, -4.49], ["Al", 13.29, -16.15, -1.56], ["Al", 13.35, -16.19, -4.47], ["Al", 4.49, -22.03, -4.41], ["Al", -1.4, -16.16, -13.34], ["Al", 1.34, -13.24, -10.36], ["Pt", -0.02, -17.67, -11.82], ["Pt", 2.88, -14.74, -11.81], ["Pt", 6.03, -11.77, -11.72], ["Pt", -0.03, -20.63, -8.93], ["Pt", 2.92, -17.66, -8.91], ["Pt", 5.89, -14.64, -8.95], ["Pt", 8.82, -11.67, -8.75], ["Pt", 2.92, -20.61, -5.92], ["Pt", 5.87, -17.53, -5.98], ["Pt", 8.81, -14.6, -5.96], ["Pt", 6.06, -20.47, -3.17], ["Pt", 1.4, -22.14, -1.6], ["Pt", 8.98, -17.57, -3.1], ["Pt", 11.8, -14.7, -3.07], ["Pt", -1.45, -13.19, -10.42], ["Pt", -2.93, -14.82, -11.96], ["Pt", -2.99, -17.58, -8.89], ["Pt", 0.04, -14.76, -8.81], ["Pt", 2.94, -11.78, -8.94], ["Pt", 5.9, -8.77, -8.83], ["Pt", 0.0, -17.65, -5.96], ["Pt", 2.98, -14.72, -5.94], ["Pt", 5.85, -11.72, -5.92], ["Pt", -0.09, -20.51, -3.12], ["Pt", 2.98, -17.68, -2.97], ["Pt", 5.88, -14.65, -3.0], ["Pt", 8.83, -11.73, -3.02], ["Pt", 5.98, -17.61, -0.26], ["Pt", 8.86, -14.67, -0.09], ["Pt", -6.09, -14.77, -8.75], ["Pt", -1.41, -10.37, -7.51], ["Pt", -3.13, -11.8, -8.84], ["Pt", -2.96, -14.7, -5.97], ["Pt", 0.06, -11.87, -5.88], ["Pt", 2.87, -8.84, -5.94], ["Pt", -3.0, -17.65, -3.03], ["Pt", -0.01, -14.73, -2.98], ["Pt", 2.95, -11.75, -2.96], ["Pt", 5.88, -8.82, -2.96], ["Pt", 0.04, -17.64, -0.14], ["Pt", 2.88, -14.68, 0.02], ["Pt", 5.86, -11.77, -0.02], ["Pt", 1.48, -4.47, -4.49], ["Pt", 5.83, -14.86, 2.78], ["Pt", -1.56, -19.12, 1.43], ["Pt", -4.4, -7.33, -4.46], ["Pt", 8.9, -11.79, 2.68], ["Pt", -5.89, -11.85, -5.84], ["Pt", -2.96, -8.96, -5.97], ["Pt", -5.89, -14.75, -2.94], ["Pt", -2.96, -11.78, -3.0], ["Pt", 0.01, -8.85, -3.01], ["Pt", 2.97, -5.93, -2.85], ["Pt", -1.56, -13.12, 1.44], ["Pt", -3.0, -14.79, -0.06], ["Pt", 1.48, -10.4, 1.58], ["Pt", -0.01, -11.74, -0.19], ["Pt", 2.97, -8.81, 0.05], ["Pt", -4.45, -4.36, -1.57], ["Pt", -3.05, -17.59, 3.02], ["Pt", 1.31, -13.34, 4.37], ["Pt", -0.16, -14.86, 2.73], ["Pt", 3.13, -11.88, 3.1], ["Pt", 5.96, -8.9, 2.98], ["Pt", 5.99, -11.73, 6.01], ["Pt", -8.8, -11.77, -2.95], ["Pt", -5.96, -8.87, -2.89], ["Pt", -2.76, -5.88, -2.96], ["Pt", -5.91, -11.78, 0.0], ["Pt", -3.02, -8.81, -0.08], ["Pt", 1.45, -4.4, 1.57], ["Pt", -0.01, -5.98, -0.01], ["Pt", -5.91, -14.7, 2.94], ["Pt", -3.1, -11.65, 3.0], ["Pt", 1.44, -7.4, 4.38], ["Pt", -0.23, -8.78, 2.81], ["Pt", 3.15, -5.92, 2.96], ["Pt", -2.88, -14.57, 5.84], ["Pt", -0.07, -11.5, 5.69], ["Pt", 3.04, -8.93, 5.92], ["Pt", -2.91, -17.69, -14.7]]}, "run_times": ["relaxations with the learned potential PET-MAD, and not DFT, 4 runs (207 atoms): 24 to 50 s each on 4 vCPUs (Intel Xeon).", "PBEsol relaxation, in VASP, 4 runs (207 atoms): 331 to 2,826 s each on 32 vCPUs (AMD EPYC, Intel Xeon).", "r²SCAN single point with optical matrix elements, in VASP, 6 runs (207 atoms): 1,769 to 2,815 s each on 32 vCPUs (AMD EPYC, Intel Xeon).", "PBEsol single point with optical matrix elements, in VASP, 6 runs (207 atoms): 862 to 1,785 s each on 32 vCPUs (AMD EPYC, Intel Xeon).", "LDA single point with optical matrix elements, in VASP, 6 runs (207 atoms): 778 to 2,133 s each on 32 vCPUs (AMD EPYC)."]}